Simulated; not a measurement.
{"formula": "Co2Rh3", "space_group": "Immm", "property": "magnetic ground state among collinear orders", "method": {"name": "r²SCAN", "program": "dft", "known_error": "On metals of V to Ni other than oxides and halides in our tests, it told rightly whether a magnet has a net moment or is an antiferromagnet in 82 of 96, made strong magnets' net moments 14% too large on average, and gave moments to 13 of 22 that have no magnetic order. Its competing phases and elements may have used any of our builds. Put on one zero, their energies agreed within 0.13 meV per atom in nine of ten, but about one magnetic run in fifty ended in another state."}, "notes": ["The moments are spins alone, and a site's is that within a sphere whose radius is about 0.4 of its atom's shortest bond.", "A label such as Rh2 counts that element's sites, in the structure's order.", "r²SCAN puts the magnetic metals Cr, Fe and Co too low in energy beside many of their compounds, so one that has been made can seem unstable, most of all where that element is among its competing phases.", "Plain r²SCAN's moments in the antiferromagnetic metals that we tested were about right where the measured ones are large, but 1 to 2 μB too high where those are about 2 μB or less. Plain r²SCAN also gives moments, small or large, to many metals that have no magnetic order."], "caution": "Some of these results are doubtful; see the notes after them.", "values": {"magnetic_order": "antiferromagnetic", "kind_of_order_is_decided_in_this_method": true, "net_moment_μB_per_formula_unit": 0.0, "site_moments_μB": {"Co": [2.15, -2.15], "Rh2": [0.67, -0.67]}, "list_of_orders": [{"order": "the ground state's order (spins opposed in none of the Co–Co pairs at 2.58 Å, none at 2.65 Å and all at 5.38 Å)", "energy_meV_per_magnetic_atom": -18.9}, {"order": "parallel spins", "energy_meV_per_magnetic_atom": 0}, {"order": "spins opposed in half of the Co–Co pairs at 2.58 Å, none at 2.65 Å and none at 5.38 Å", "energy_meV_per_magnetic_atom": 122}, {"order": "spins opposed in half of the Co–Co pairs at 2.58 Å, none at 2.65 Å and all at 5.38 Å", "energy_meV_per_magnetic_atom": 152}, {"order": "spins opposed in all of the Co–Co pairs at 2.58 Å, none at 2.65 Å and none at 5.38 Å", "energy_meV_per_magnetic_atom": 190}]}, "structure": {"cell": {"a": 2.654, "b": 3.68, "c": 13.13}, "sites": [["Co", "4i", 0, 0, 0.2032], ["Rh", "2a", 0, 0, 0], ["Rh", "4i", 0, 0, 0.3923]], "relaxed_in": "r²SCAN", "starting_structure": "a calculated one from the Alexandria database"}, "ground_state": {"method": "r²SCAN", "program": "dft", "energy_above_hull_meV_per_atom": 62}, "notes_on_the_results": {"notes": ["By their coarse meshes of k-points, the list's energies can be several meV off.", "Spins are parallel out to 5.31 Å, and opposed in all of the Co–Co pairs at 5.33 Å and in none at 5.81 Å. The spins form (001) layers 1.2 to 5.3 Å apart, two up and two down.", "This is the lowest state found from 12 collinear starts. The list's distances and energies, per Co, are from rougher runs with fewer k-points, on the structure relaxed from parallel spins. With the two compared states relaxed and with the full k-points, this state lies 21 meV per Co below parallel spins. The list leaves out further states, from +192 up."]}}